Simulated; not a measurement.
{"formula": "Ba4IrSn", "space_group": "C2/c", "property": "Mössbauer parameters", "of": {"nucleus": "193Ir"}, "method": {"name": "r²SCAN", "program": "dft", "known_error": "These runs use the DFT code's usual PAW data, as the ground state did."}, "notes": ["The hyperfine field rests on the calculated magnetic order, leaves out its orbital and dipolar parts, which can be as large, and isn't given as a value. It has hardly been tested at this nucleus, and may be several times off.", "Spin–orbit coupling is left out, which can move the gradients at and beside Ir and Sn. In our tests it moved some heavy elements' by next to nothing, and Bi's in Bi₂Se₃ by over half.", "The gradients are those of the magnetic state, whose order, uneven filling of the orbitals or slight distortion can give a site a gradient or an asymmetry that the structure's symmetry forbids."], "caution": "The crystal's structure or ground state is in some doubt; see the notes after the results.", "structure": {"cell": {"a": 10.174, "b": 14.986, "c": 7.136, "beta": 118.29}, "sites": [["Ba", "8f", 0.1121, 0.1653, 0.0745], ["Ba", "8f", 0.2147, 0.4333, 0.3186], ["Ir", "4e", 0, 0.9981, 0.25], ["Sn", "4e", 0, 0.633, 0.25]], "relaxed_in": "r²SCAN", "starting_structure": "a calculated one from the Alexandria database"}, "values": {"sites": {"Ir": {"isomer_shift_mm_per_s": 2.18, "quadrupole_splitting_mm_per_s": -3.07, "Vzz_1e21_V_per_m2": -19.9, "asymmetry": 0.08, "Vzz_axis": "along c (towards a neighbouring Ir)", "contact_hyperfine_field_T": null}}}, "ground_state": {"method": "r²SCAN", "program": "dft", "energy_above_hull_meV_per_atom": 88, "magnetic_order": "ferromagnetic", "kind_of_order_is_decided_in_this_method": false}, "notes_on_the_results": {"notes": ["The parameters are for atoms at rest. Velocities are for the γ ray of 73 keV. The splitting has the sign of eQVzz, for the ground level's tabulated quadrupole moment Q of +751 mb (Stone, IAEA, INDC(NDS)-0833, 2021).", "At Ir the calculation gives a contact hyperfine field of −1.5 T, counted as positive along the crystal's net spin moment.", "By Löwdin's projections in the DFT code, Ir's d orbitals hold 8.31 electrons, and dxy + dx²−y² − (dxz + dyz)/2 − dz² is +0.11, with z along the axis of Vzz. These counts move charge from anions to cations, so they compare only between sites with like neighbours, and to about 0.03 electron. A positive imbalance makes Vzz more positive, but uneven p orbitals, which aren't counted, often outweigh it.", "The isomer shift is against Ir metal, from the density at the nucleus by a straight line that is fitted to the measured shifts of 7 sites. So few sites make the known error itself unsure, and five of them are complex ions, which we calculated in salts of our own choice.", "The remaining notes are on the crystal's structure and ground state.", "The crystal's relaxation moved far from the starting structure.", "The magnetic order is undecided, since a rougher run with opposed spins, which are slight within the atomic spheres, ended near or below parallel spins and wasn't followed up. DFT often gives a metal weak moments that the real one lacks, so this one's may not be real."]}, "run_times": {"this_property": ["r²SCAN single point with electric field gradients (12 atoms, 441 k-points, spin-polarised): 2.8 min on 16 vCPUs (Intel Xeon).", "r²SCAN single point with electric field gradients on a coarser k-mesh as a check (12 atoms, 192 k-points, spin-polarised): 62 s on 16 vCPUs (Intel Xeon).", "r²SCAN single point (12 atoms, 192 k-points, spin-polarised): 2.3 min on 16 vCPUs (Intel Xeon).", "Together these used 97 vCPU-minutes."]}}